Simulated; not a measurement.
{"formula": "InGaN2", "space_group": "Pmc2_1", "property": "point defect", "of": {"defect": "interstitial Ga"}, "method": {"name": "HSE06 supercell at one k-point, with the atoms held where r²SCAN left them after a search in PBEsol, and corrected for its size", "program": "VASP 6.6.1, with our DFT code for the band gap and the permittivities, and pydefect 0.10.1 for the correction", "known_error": "This sort of defect wasn't checked systematically, but donors' levels deeper than 0.1 eV were 0.3 eV from measured ones on average, and anion vacancies' 0.5 eV."}, "notes": ["Charges from +3 to +1 were calculated, in a supercell of 64 atoms whose images lie 10.4 Å apart. There, at one mean-value k-point, away from Γ, VASP relaxed six defect structures with PBEsol, and then, with r²SCAN, the best at each charge that the defect held. A relaxation stops, often at its first step in the second functional, once it is predicted to gain under 4 meV more in the first or 8 meV in the second, and that gain is counted. One that runs out of steps may have up to 50 meV left. The size correction (after Kumagai and Oba) uses a static permittivity of 11.2 to 12.4 by axis.", "Only its likeliest places were calculated, so a lower one may have been missed. Only the nearest neighbours are listed, so longer bonds may be left out.", "A shallow level's depth isn't the hybrid's own, since the model takes its mass and permittivity from the study in r²SCAN."], "caution": "Some of these results are doubtful; see the notes after them.", "values": {"host_band_gap_eV": 1.59, "stable_charges": [3, 2, 1, 0], "further_charges_may_be_stable": true, "transition_levels": [{"charges": "+3/+2", "above_valence_band_eV": 1.49, "below_conduction_band_eV": 0.1, "kind": "shallow donor"}, {"charges": "+2/+1", "above_valence_band_eV": 1.54, "below_conduction_band_eV": 0.05, "kind": "shallow donor"}, {"charges": "+1/0", "above_valence_band_eV": 1.57, "below_conduction_band_eV": 0.01, "kind": "shallow donor"}]}, "structure": {"cell": {"a": 3.344, "b": 5.855, "c": 5.452}, "sites": [["In", "2a", 0, 0.1736, 0], ["Ga", "2b", 0.5, 0.3394, 0.499], ["N", "2a", 0, 0.1838, 0.6014], ["N", "2b", 0.5, 0.3573, 0.1423]], "relaxed_in": "r²SCAN", "starting_structure": "an ordered model of a disordered alloy, made by putting other elements into a structure from the Materials Project or the Crystallography Open Database and relaxing it with the learned potential PET-OMat"}, "ground_state": {"method": "r²SCAN", "program": "our DFT code", "energy_above_hull_meV_per_atom": 33, "magnetic_order": "none"}, "notes_on_the_results": {"notes": ["VASP then ran HSE06 on four of the defect's structures and on the perfect cell, with the atoms held. Those are the states that were stable in r²SCAN or might become so, and the hybrid hasn't tested any other charge. The valence-band top is the perfect cell's highest level, moved by r²SCAN's step from its k-point to the true top, and the gap of 1.6 eV is HSE06's by our DFT code.", "As the Fermi level rises through the gap, the defect's charge goes from +3 to +2, then +1, then 0. (+3/+2) is shallow: no deeper state of its electron was found, and a hydrogen-like model with a calculated band mass of 0.12 free-electron masses binds it by roughly 0.1 eV. (+2/+1) is shallow: no deeper state of its electron was found, and a hydrogen-like model with a calculated band mass of 0.12 free-electron masses binds it by roughly 0.047 eV. (+1/0) is shallow: no supercell had that charge, and a hydrogen-like model with a calculated band mass of 0.12 free-electron masses binds it by roughly 0.012 eV. No negative state was found to be stable in the gap.", "Counting from the valence-band top, the study from r²SCAN's energies, in the same gap, has (+3/+2) shallow, about 0.1 eV from the conduction-band bottom by a hydrogen-like model; (+2/+1) shallow, about 0.047 eV from the conduction-band bottom by a hydrogen-like model; (+1/0) shallow, about 0.012 eV from the conduction-band bottom by a hydrogen-like model.", "At a charge of +3, it has 4 N at 1.97 to 2.28 Å.", "No run was made at a charge of 0, so a deeper state there isn't ruled out. No run was made at a negative charge, since the search stops where PBEsol shows no level of the defect's own for more electrons, so such a state isn't ruled out.", "These further numbers aren't settled. Another state at a charge of +2 isn't counted, since a carrier has a wide orbital, which in so small a cell gains too much by exchange with itself. If it is counted, then by HSE06's own states, at +3, +2 and +1, (+3/+2) lies 0.26 eV inside the conduction band. The energy of so spread an electron depends on the cell. At its one k-point, the perfect crystal's lowest empty level lies 1.21 eV above the conduction-band bottom, and the electron gains up to 0.15 eV by exchange with itself.", "The remaining notes are on the crystal's structure and ground state.", "At its size, the gap in r²SCAN is typically 20 to 40% too narrow, by our tests, and can be under half the real one."]}, "run_times": {"this_property": ["Our DFT code, r²SCAN single point (8 atoms, 90 k-points): 5 s on 4 vCPUs (AMD EPYC).", "Our DFT code, HSE06 single point (8 atoms, 160 k-points): 19 s on 16 vCPUs (AMD EPYC).", "Our DFT code, r²SCAN single point with band energies (8 atoms, 250 k-points, bands at 4 k-points): 8 s on 4 vCPUs (AMD EPYC).", "Our DFT code, r²SCAN DFPT Γ-point phonons, permittivity and Born charges with their ground state (8 atoms, 224 k-points, further k-points of its own for the field's response): 33 s on 16 vCPUs (AMD EPYC).", "pydefect, finite-size charge corrections, 13 runs: 2 to 3 s each on 4 vCPUs, summing to 36 s.", "Its runs, timed or not, include those on the perfect crystal, and the semilocal search for the defect's structures."]}}